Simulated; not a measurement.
{"formula": "BaLa2In2Se7", "space_group": "Pbam", "property": "relaxed structure and ground state", "method": {"name": "BEEF-vdW", "program": "VASP 6.6.1", "in_general": "The crystal is relaxed with density functional theory in VASP, a plane-wave PAW code, using BEEF-vdW, a nonlocal van der Waals functional that was trained on molecules, solids and surfaces, with spin. DFT starts from a learned potential's guess (PET-MAD or PET-OMat) where that lies near the starting structure, and from the starting structure too where the guess goes far. A few collinear magnetic orders are tried wherever a moment survives, and the relaxation keeps the starting symmetry unless such an order lowers it. All this is at 0 K, for perfectly ordered crystals, without zero-point energy, spin–orbit coupling or a Hubbard U. VASP gives the energies, forces and stresses, and our own optimiser moves the atoms and the cell, with the stress corrected for the finite cutoff."}, "structure": {"cell": {"a": 12.375, "b": 13.187, "c": 4.257}, "sites": [["Ba", "2a", 0, 0, 0], ["La", "4g", 0.117, 0.3576, 0], ["In", "4h", 0.2143, 0.6217, 0.5], ["Se", "2d", 0, 0.5, 0.5], ["Se", "4g", 0.1406, 0.7178, 0], ["Se", "4h", 0.0798, 0.1956, 0.5], ["Se", "4h", 0.2121, 0.9351, 0.5]], "relaxed_in": "BEEF-vdW", "starting_structure": "a calculated one from the Open Quantum Materials Database", "before_relaxation": {"space_group": "Pbam", "cell": {"a": 12.231, "b": 13.044, "c": 4.237}, "sites": [["Ba", "2a", 0, 0, 0], ["La", "4g", 0.117, 0.3579, 0], ["In", "4h", 0.215, 0.6214, 0.5], ["Se", "2d", 0, 0.5, 0.5], ["Se", "4g", 0.1415, 0.7184, 0], ["Se", "4h", 0.0779, 0.1959, 0.5], ["Se", "4h", 0.2113, 0.9338, 0.5]]}}, "values": {"volume_Å3_per_atom": 28.94, "density_g_per_cm3": 5.73, "formation_energy_eV_per_atom": -1.469, "band_gap_eV": 0.82, "least_direct_gap_eV": 0.82, "magnetic_order": "none"}, "notes_on_the_results": {"notes": ["Relaxed BaLa₂In₂Se₇: space group Pbam, 24 atoms in the primitive cell, 28.94 Å³ per atom, 5.73 g/cm³", "Neighbours: Ba has 10 Se (8 at 3.49 and 2 at 4.11 Å). La has 8 Se at 3.05 to 3.52 Å. In has 5 Se (4 at 2.62 to 2.73 and 1 at 3.10 Å). Se1 has 2 In at 3.10 Å and 4 La at 3.19 Å. Se2 has 2 In at 2.64 Å (107° apart), 2 La at 3.34 and 3.52 Å and 1 Ba at 4.11 Å. Se3 and Se4 have 1 In at 2.62 to 2.73 Å, 2 La at 3.05 to 3.17 Å and 2 Ba at 3.49 Å.", "Formation energy: −1.469 eV per atom, from bcc Ba (space group Im-3m), double hcp La (space group P6_3/mmc), tetragonal In (space group I4/mmm) and trigonal Se (space group P3_121).", "Magnetism: no moments survive from a start with parallel spins.", "Band gap (BEEF-vdW): 0.82 eV, direct, at Γ."]}, "run_times": {"this_calculation": ["The learned potential PET-MAD, first guess at the structure, which DFT may not use (24 atoms): 11 s on 4 vCPUs (AMD EPYC).", "VASP, BEEF-vdW single point, 2 runs (24 atoms): 2.7 min (6 k-points, spin-polarised, light settings) and 7.5 min (32 k-points) on 32 vCPUs (AMD EPYC).", "The learned potential PET-OMat, finite-difference Hessian to precondition DFT's relaxation (24 atoms): 10 s on 4 vCPUs (AMD EPYC).", "VASP, BEEF-vdW relaxation (24 atoms, 20 k-points, 4 steps): 14 min on 32 vCPUs (AMD EPYC).", "VASP, BEEF-vdW single point with band energies (24 atoms, 32 k-points, bands at 74 k-points): 31 min on 32 vCPUs (AMD EPYC).", "Together these used 29 vCPU-hours."]}}